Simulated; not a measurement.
{"formula": "Zr3TiSe8", "space_group": "R-3m", "property": "one free layer's structure and bands, and the energy to peel it off the crystal", "method": {"name": "r²SCAN+rVV10, with HSE06 for the gap that is marked so", "program": "dft", "known_error": "In our tests its exfoliation energies lay within the wide scatter of measurements for three crystals and 35% under the one measurement for a fourth, the gaps of 11 monolayers were on average a fifth narrower than tunnelling spectra give on a substrate (which itself narrows them), and the ionisation energies of three dichalcogenides were within 0.15 eV of the usual values on a substrate, so that with the narrow gaps their affinities came out 0.4 to 0.6 eV too large, while wide-gap BN's ionisation energy was 1.5 eV too small. Those tests were all without HSE06."}, "notes": ["The layer's values leave out spin–orbit coupling.", "The shortest contact between the crystal's layers is Se–Se.", "The layer was relaxed with about 14 Å of vacuum between its images, keeping its symmetry, and wasn't tested for distortions or unstable vibrations. Its cell is converged to about 0.3% by its stress, with any steps made between relaxations in fixed cells.", "The space group and the ground state are the bulk crystal's, as are the sizes of the errors in the later notes, though their warnings about the method hold for the layer too."], "caution": "Some of these results are doubtful; see the notes after them.", "structure": {"free_layer": {"layer_group_in_its_standard_setting": "p-3m1", "cell": {"a": 7.473, "b": 7.473, "gamma": 120.0}, "columns": ["element", "x", "y", "height_Å"], "atoms": [["Zr", 0.0, 0.5, 0.0], ["Zr", 0.5, 0.0, 0.0], ["Zr", 0.5, 0.5, 0.0], ["Ti", 0.0, 0.0, 0.0], ["Se", 0.3333, 0.6667, -1.589], ["Se", 0.3212, 0.1606, -1.541], ["Se", 0.8394, 0.1606, -1.541], ["Se", 0.8394, 0.6788, -1.541], ["Se", 0.1606, 0.3212, 1.541], ["Se", 0.1606, 0.8394, 1.541], ["Se", 0.6788, 0.8394, 1.541], ["Se", 0.6667, 0.3333, 1.589]], "relaxed_in": "r²SCAN+rVV10"}, "bulk_crystal": {"cell": {"a": 7.473, "c": 18.978}, "sites": [["Zr", "9d", 0.5, 0, 0.5], ["Ti", "3b", 0, 0, 0.5], ["Se", "6c", 0, 0, 0.2503], ["Se", "18h", 0.1606, 0.8394, 0.5813]], "relaxed_in": "r²SCAN+rVV10", "starting_structure": "a calculated one from the Alexandria database"}}, "values": {"exfoliation_energy_meV_per_Å2": 17.1, "exfoliation_energy_meV_per_atom": 69, "exfoliation_energy_from_a_better_stacking_meV_per_Å2": 19.7, "layer_band_gap_eV": 0.41, "layer_gap_is_direct": true, "layer_valence_top_at": "Γ", "layer_conduction_bottom_at": "Γ", "layer_band_gap_hse06_eV": 0.81, "layer_ionisation_energy_eV": 5.82, "layer_electron_affinity_eV": 5.4, "layer_magnetic_order": "none", "layer_thickness_between_outermost_nuclei_Å": 3.18, "layer_strain_when_freed_percent": 0.0, "layer_spacing_in_the_crystal_Å": 6.33, "shortest_contact_between_layers_Å": 3.81}, "ground_state": {"method": "r²SCAN+rVV10", "program": "dft", "energy_above_hull_meV_per_atom": 25, "magnetic_order": "none"}, "notes_on_the_results": {"notes": ["By an estimate from runs of rigid layers, the crystal would gain 2.7 meV/Å² by sliding its layers to another stacking.", "Where the edges lie is less sure than the gap, since other valleys may come close.", "In HSE06, by the DFT code, at the same positions and without spin–orbit coupling, the layer's gap is 0.81 eV, direct or nearly so. The crystal's gap in HSE06 is 0.59 eV.", "The remaining notes are on the crystal's structure and ground state.", "The crystal's relaxation began in space group C2/m with 12 atoms in the primitive cell, and ended within 0.03 Å of the higher symmetry of space group R-3m.", "In r²SCAN+rVV10, a gap as narrow as this crystal's is often half the real one, or less."]}, "run_times": {"this_property": ["r²SCAN+rVV10 single point, 8 runs (12 atoms, 150 k-points): 8 to 19 s each on 16 vCPUs (AMD EPYC), summing to 1.8 min.", "r²SCAN+rVV10 single point, 2 runs (12 atoms, 25 k-points, cell with vacuum): 19 to 21 s each on 4 vCPUs (AMD EPYC).", "r²SCAN+rVV10 relaxation in a fixed cell, 2 runs (12 atoms, 25 k-points, cell with vacuum, 4 steps): 10 s each on 16 vCPUs (AMD EPYC).", "r²SCAN+rVV10 single point with band energies (12 atoms, 25 k-points, bands at 46 k-points, cell with vacuum): 13 s on 16 vCPUs (AMD EPYC).", "r²SCAN+rVV10 single point with band energies (12 atoms, 25 k-points, bands at 9 k-points, cell with vacuum): 22 s on 4 vCPUs (AMD EPYC).", "HSE06 single point with band energies (12 atoms, 36 k-points, bands at 1 k-point, cell with vacuum): 49 s on 32 vCPUs (AMD EPYC).", "HSE06 single point with band energies, 2 runs (12 atoms, 48 k-points): 42 s (bands at 2 k-points) and 50 s (bands at 5 k-points) on 16 vCPUs (AMD EPYC).", "HSE06 single point (12 atoms, 36 k-points, cell with vacuum): 3.2 min on 32 vCPUs (AMD EPYC).", "HSE06 single point (12 atoms, 48 k-points): 1.8 min on 16 vCPUs (AMD EPYC).", "Together these used 3.7 vCPU-hours."]}}